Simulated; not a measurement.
{"formula": "ScTa4Ru5", "space_group": "P4/mmm", "property": "electric field gradients and quadrupole couplings", "method": {"name": "r²SCAN", "program": "dft", "known_error": "In our tests on 74 crystals, none a known magnet or with a U, 83 quadrupole couplings lay typically 10% from the measured ones, but small ones can be far off, and in four salts with nearly degenerate d orbitals Fe's Mössbauer splittings were mostly 1.6 to 3 times too large."}, "notes": ["The gradients are for atoms at rest. Vzz is the tensor's principal value of largest size. A coupling is the size of eQVzz/h, for the isotope's tabulated quadrupole moment Q (Stone, IAEA, INDC(NDS)-0833, 2021). A site's number counts its element's sites in the structure's order.", "Spin–orbit coupling is left out, which can move the gradients at and beside Ta. In our tests it moved some heavy elements' by next to nothing, and Bi's in Bi₂Se₃ by over half.", "The gradients are those of the magnetic state, whose order, uneven filling of the orbitals or slight distortion can give a site a gradient or an asymmetry that the structure's symmetry forbids. Where it makes a site's atoms differ, the largest is given. An NQR line leaves out the hyperfine field of that order, which would split it.", "The remaining notes are on the crystal's structure and ground state.", "The magnetic orders were compared without spin–orbit coupling, which is strong on Ru, and can change which is lowest."], "caution": "Some of these results are doubtful; see the notes after them.", "structure": {"cell": {"a": 3.171, "c": 15.774}, "sites": [["Sc", "1a", 0, 0, 0], ["Ta", "2g", 0, 0, 0.2009], ["Ta", "2g", 0, 0, 0.4006], ["Ru", "1d", 0.5, 0.5, 0.5], ["Ru", "2h", 0.5, 0.5, 0.1065], ["Ru", "2h", 0.5, 0.5, 0.3025]], "relaxed_in": "r²SCAN", "starting_structure": "a calculated one from the Alexandria database"}, "values": {"sites": {"Sc": {"Vzz_1e21_V_per_m2": -0.31, "asymmetry": 0.0, "Vzz_axis": "along c", "isotope": "45Sc", "quadrupole_coupling_size_MHz": 1.66, "highest_NQR_line_MHz": 0.356}, "Ta1": {"Vzz_1e21_V_per_m2": 0.79, "asymmetry": 0.0, "isotope": "181Ta", "quadrupole_coupling_size_MHz": 60.6, "highest_NQR_line_MHz": 13.0}, "Ta2": {"Vzz_1e21_V_per_m2": 0.62, "asymmetry": 0.0, "isotope": "181Ta", "quadrupole_coupling_size_MHz": 47.7, "highest_NQR_line_MHz": 10.2}, "Ru1": {"Vzz_1e21_V_per_m2": -0.57, "asymmetry": 0.0, "isotope": "101Ru", "quadrupole_coupling_size_MHz": 6.35, "highest_NQR_line_MHz": 1.9}, "Ru2": {"Vzz_1e21_V_per_m2": 1.64, "asymmetry": 0.0, "isotope": "101Ru", "quadrupole_coupling_size_MHz": 18.3, "highest_NQR_line_MHz": 5.48}, "Ru3": {"Vzz_1e21_V_per_m2": -2.3, "asymmetry": 0.0, "isotope": "101Ru", "quadrupole_coupling_size_MHz": 25.6, "highest_NQR_line_MHz": 7.68}}}, "ground_state": {"method": "r²SCAN", "program": "dft", "energy_above_hull_meV_per_atom": 58, "magnetic_order": "ferromagnetic", "kind_of_order_is_decided_in_this_method": false}, "notes_on_the_results": {"notes": ["At Ta1, Ta2, Ru1, Ru2 and Ru3, a coarser mesh of k-points may change the gradient by up to a quarter, or by 0.04 × 10²¹ V/m² where it is small.", "The remaining notes are on the crystal's structure and ground state.", "The magnetic order is undecided, since the lowest states are too close to rank with confidence. DFT often gives a metal weak moments that the real one lacks, so this one's may not be real."]}, "run_times": {"this_property": ["r²SCAN single point with electric field gradients, 2 runs (10 atoms, spin-polarised): 38 s (1,176 k-points) and 84 s (2,592 k-points) on 16 vCPUs (AMD EPYC)."]}}